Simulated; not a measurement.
{"formula": "LiH", "space_group": "Fm-3m", "property": "the electronic and static permittivities, Born charges and optical vibrations at Γ", "method": {"name": "the dielectric response, starting from the crystal as relaxed in BLYP", "program": "our DFT code", "run_in": "BLYP", "as_run": ["Our DFT code calculated the response to a field and the vibrations at Γ by perturbation theory in BLYP, for the relaxed crystal."], "by_quantity": ["birefringence: BLYP, of the electrons alone, at long wavelengths; in size", "refractive index: BLYP, of the electrons alone, at long wavelengths"], "in_general": "Perturbation theory gives the electronic permittivity and, except in most magnets, the Born charges. Where it can't take the ground state's functional, another stands in. Harmonic vibrations give the ions' part. Against measurements, r²SCAN's electronic permittivity was typically 5% off (HSE06's 2%), at worst 31% high or 66% low, and the top frequency 3%. Across 120 crystals, r²SCAN's static permittivity was typically 4% off below 20, and 21% above. Our DFT code gives the electrons' response and force constants. A repeat uses VASP. Our own scripts take slopes where runs give only forces or Berry phases, impose symmetry and sum rules, find the modes, and apply Gonze and Lee's formulas."}, "notes": ["Our DFT code calculated the response to a field and the vibrations at Γ by perturbation theory in BLYP, for the relaxed crystal."], "values": {"electronic_permittivity": 3.92, "static_permittivity": 17.9, "refractive_index": 1.979, "birefringence": 0, "lowest_optical_vibration_at_Γ_in_cm⁻¹": 510, "highest_vibration_at_Γ_without_the_longitudinal_shift_in_cm⁻¹": 510, "highest_vibration_at_Γ_with_the_longitudinal_shift_in_cm⁻¹": 1091}, "structure": {"cell": {"a": 4.026}, "sites": [["Li", "4a", 0, 0, 0], ["H", "4b", 0.5, 0.5, 0.5]], "relaxed_in": "BLYP", "starting_structure": "a measured one, of the deuterated compound, from the Crystallography Open Database"}, "notes_on_the_results": {"notes": ["Electronic permittivity ε∞, with the ions held: 3.92. Well below the gap and above the vibrations, the mean gives a refractive index of 1.979.", "Born charges in e, as means over directions: Li +1.03, H −1.03.", "Static permittivity, with the ions free and the cell held: 17.9. The ions' part comes from the vibration at 510 cm⁻¹, whose kinetic energy is 87% H and 13% Li.", "Optical vibrations at Γ, without the longitudinal shift, in cm⁻¹: 510* (×3). Those marked * are infrared-active. With the field that a long polar wave brings, the highest frequency in any direction is 1091 cm⁻¹."]}, "run_times": {"this_calculation": ["Our DFT code, BLYP DFPT Γ-point phonons, permittivity and Born charges with their ground state (2 atoms, 8×8×8 k-mesh, 10×10×10 k-mesh for the field's response in a reduced basis): 3 s on 4 vCPUs (Intel Xeon).", "Our DFT code, BLYP DFPT Γ-point phonons with their ground state (2 atoms, 13×13×13 k-mesh): 2 s on 4 vCPUs (Intel Xeon).", "Together these used 20 vCPU-seconds."]}}